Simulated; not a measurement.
{"formula": "Sr2AuN", "space_group": "Cmcm", "property": "relaxed structure and formation energy", "method": {"name": "r²SCAN", "program": "our DFT code", "known_error": "On compounds other than oxides and halides in our tests, it missed measured formation enthalpies by 0.06 eV per atom and volumes by 1.6% on average. Its competing phases and elements may have used any of our builds. Put on one zero, their energies agreed within 0.13 meV per atom in nine of ten, but about one magnetic run in fifty ended in another state."}, "notes": ["The values with spin–orbit coupling rest on a further run, with no atom moved. All the others leave it out. In our tests on six compounds, our DFT code and VASP differed by 0.01 eV per atom on average in the coupling's effect on the formation energy.", "The hull is built from a list of measured and predicted phases of these elements, in the same method. Most of those were relaxed by a learned potential and then loosely by DFT, which in a few left the potential's cell as it was.", "In our tests the cohesive energies of 22 transition metals missed by 0.4 eV per atom on average, and a compound carries its elements' errors in proportion.", "A label such as Sr1 counts that element's sites, in the structure's order.", "The formation energy is relative to fcc Sr (ferromagnetic in r²SCAN, unlike the real metal; the moments lower that metal by about 8 meV per Sr atom), fcc Au and N₂ molecules.", "Our list of phases has no other structure of this formula, so none was compared."], "caution": "Some of these results are doubtful; see the notes after them.", "values": {"formation_energy_eV_per_atom": -0.748, "energy_above_hull_meV_per_atom": 3, "cohesive_energy_eV_per_atom": 3.7, "band_gap_eV": 0.0, "states_at_fermi_level_per_eV_per_atom": 0.08, "unenhanced_sommerfeld_coefficient_mJ_per_K2_per_mol_of_atoms": 0.19, "density_g_per_cm3": 6.82, "volume_Å3_per_atom": 23.49, "magnetic_order": "none", "formation_energy_with_spin_orbit_eV_per_atom": -0.73, "band_gap_with_spin_orbit_eV": 0.0, "states_at_fermi_level_with_spin_orbit_per_eV_per_atom": 0.07, "dimensions_of_bonding": 3, "is_polar": false, "nearest_neighbours_Å": {"Sr–N": 2.57, "Au–Au": 3.03}, "neighbours": {"Sr1": "2 N at 2.57 Å (94° apart) and 6 Au (2 at 3.27 and 4 at 3.43 Å)", "Sr2": "4 N (2 at 2.59 and 2 at 2.66 Å) and 1 Au at 3.33 Å [SrN₄, with angles of 93, 96 and 161°]", "Au": "2 Au at 3.03 Å and 7 Sr (2 at 3.27, 1 at 3.33 and 4 at 3.43 Å)", "N": "6 Sr (2 at 2.57, 2 at 2.59 and 2 at 2.66 Å) [NSr₆ octahedron, angles 84 to 96°]"}, "shortest_distances_of_other_pairs_Å": {"Sr–Sr": 3.5}, "lowest_mixture_of_other_formulas": [{"formula": "SrAu", "space_group": "P2_1/m", "share_of_atoms": 0.5, "formation_energy_eV_per_atom": -0.822, "structure_is_from": "the Materials Project"}, {"formula": "SrN", "space_group": "C2/m", "share_of_atoms": 0.5, "formation_energy_eV_per_atom": -0.679, "structure_is_from": "the Materials Project"}], "energy_above_that_mixture_meV_per_atom": 3}, "measured": ["Measured at an unlisted temperature: a = 3.790 Å, b = 19.005 Å and c = 5.244 Å (Zeitschrift für anorganische und allgemeine Chemie 628, 2205, 2002; COD 1510242). The relaxed volume is 0.5% smaller. In the measured cell, the relaxed fractional coordinates put every atom within 0.15 Å of its measured place. One Sr atom's 2 nearest N in the measured crystal lie at a mean of 2.70 Å, and in the relaxed one the same atoms lie at a mean of 2.57 Å. Either the calculation or the measurement may be at fault, since published coordinates are often much less sure than the cell.", "Measured: volume 23.61 Å³/atom (diffraction)."], "structure": {"cell": {"a": 3.751, "b": 19.083, "c": 5.252}, "sites": [["Sr", "4c", 0, 0.1003, 0.25], ["Sr", "4c", 0, 0.2854, 0.25], ["Au", "4c", 0, 0.4602, 0.25], ["N", "4c", 0, 0.6921, 0.25]], "relaxed_in": "r²SCAN", "before_relaxation": {"source": "a measured one from the Crystallography Open Database", "space_group": "Cmcm", "cell": {"a": 3.79, "b": 19.005, "c": 5.244}, "sites": [["Sr", "4c", 0, 0.099, 0.25], ["Sr", "4c", 0, 0.285, 0.25], ["Au", "4c", 0, 0.459, 0.25], ["N", "4c", 0, 0.7, 0.25]]}}, "notes_on_the_results": {"notes": ["DFT reaches this structure both by itself and after a learned potential has taken the relaxation's first steps. No distortion of lower symmetry was looked for, except any that an order of spins or orbitals brings, so the crystal may be unstable against one.", "The states at the Fermi level are averaged over about 0.1 eV. Its bands overlap so little that this average may be what gives it most of them, so they and the Sommerfeld coefficient are only rough.", "Through its 2 N, Sr1 shares an edge with 1 Sr, and corners with 8 Sr (Sr–N–Sr 94 to 180°). Through its 4 N, Sr2 shares edges with 5 Sr, and corners with 10 Sr (Sr–N–Sr 93 to 180°). That count leaves out Au.", "The relaxed crystal is itself among the listed phases, one from the Materials Project, and the Materials Project or the COD lists a sample in its space group.", "No moments survive from a start with parallel spins.", "It has no gap, as the valence and conduction bands overlap, by at least 0.11 eV.", "With spin–orbit coupling any gap is at most 0.01 eV.", "Its bands, in r²SCAN, touch or overlap only slightly, and that functional can close a real gap."]}, "run_times": {"relaxation_and_ground_state": ["Our DFT code, r²SCAN single point, 7 runs (8 atoms): from 8 s (60 k-points, light settings) to 15 s (240 k-points) on 4 vCPUs (AMD EPYC), summing to 79 s.", "Our DFT code, r²SCAN relaxation, 2 runs (8 atoms): 10 s (48 k-points, 5 steps) and 15 s (120 k-points, 4 steps) on 4 vCPUs (AMD EPYC).", "Our DFT code, r²SCAN single point with band energies, 4 runs (8 atoms, 120 k-points): from 13 s (bands at 61 k-points) to 19 s (bands at 124 k-points) on 4 vCPUs (AMD EPYC), summing to 62 s.", "Our DFT code, r²SCAN single point with band energies (8 atoms, 120 k-points, bands at 670 k-points): 20 s on 16 vCPUs (AMD EPYC).", "Our DFT code, r²SCAN single point with density of states (8 atoms, 120 k-points, 960-point k-mesh for the density of states): 11 s on 16 vCPUs (AMD EPYC).", "Our DFT code, r²SCAN+SOC single point with density of states (8 atoms, 120 k-points, 960-point k-mesh for the density of states): 88 s on 16 vCPUs (AMD EPYC).", "Our DFT code, r²SCAN+SOC single point with band energies (8 atoms, 120 k-points, bands at 14 k-points): 12 s on 16 vCPUs (AMD EPYC).", "Together these used 46 vCPU-minutes."]}}